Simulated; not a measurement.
{"material": "amorphous SiO₂/largely crystalline HfO₂ with an oxide layer of 75% Ta and 25% P", "family": "dipole layers between amorphous silica and largely crystalline hafnia", "design": {"dopant": "Ta", "codopant": "P", "share": 25}, "added_cations_1e14_per_cm2": {"P": 1.81, "Ta": 5.44}, "method": "Learned potentials made this structure. NEP89 quenched the two films, and PET-MAD relaxed them, and then, with every mass set to 25 u, melted the middle of the stack at 5000 K, held it at 3200 K for 4.5 ps, cooled it to 1400 K in 9 ps and then to 100 K, and relaxed it. r²SCAN at 500 eV (PAW, Γ point, dipole correction) then relaxed it for up to 12 steps, towards 0.12 eV/Å. Atoms tagged 0 stayed where the potentials put them, and those tagged 2 moved as one body. The undoped stacks' and crystalline oxides' values were calculated beforehand in the DFT code, with the same PAW files. A threshold shift is the vacuum step of a blank, which is the same stack with a layer of HfO₂, less this stack's. In trials with P alone, no chain of bonds joined the silica to the hafnia in 3 of 16 cells. The shift of such a cell is that of two separate faces with the oxide between them, and not of a bonded gate stack.", "check_against_measurements": "This method missed its check: for six elements, differences between mean shifts were 0.32 V off, where 0.25 was allowed and predicting no change gives 0.44. That supports a large change's direction, and not its size. The other quantities are unchecked.", "limits": "There is no silicon channel, gate metal or fixed charge, and the layer was put at the interface by hand. The potentials have no explicit long-range electrostatics. PET-MAD's energies favour large dipoles more than r²SCAN's do, so it probably exaggerates differences between layers. The slab's free faces can set its gap. The melt's height is fixed by an assumed volume for each oxide, which the added thickness mostly repeats.", "note": "This is one small glass. Its step scatters from glass to glass by 0.6 to 1.2 V, depending on the layer, so only the mean of many is a prediction. A state's shares are as the DFT code divides it among the atoms, and another division would give other shares.", "zero_of_the_shifts": "The blank only adds HfO₂ to HfO₂, which should shift nothing, yet its vacuum step lies 0.26 ± 0.05 V from that of the stack with no layer, for an unknown cause. So the zero of these shifts is unsure by about that much, and those from the blank were mostly more negative than the measured ones. This layer's mean shift is negative from the blank and positive from the stack with no layer, so the calculation doesn't show which way it moves a threshold.", "threshold_shift_of_all_cells_V": {"mean": -0.209, "standard_error": 0.077, "cells": 125, "mean_from_the_stack_with_no_layer": 0.042}, "r2SCAN": {"vacuum_step_hafnia_less_silica_eV": -1.687, "slab_gap_eV": 3.696, "highest_filled_state_shares": {"Si": 0.0, "O": 0.94, "Hf": 0.01, "P": 0.04, "Ta": 0.01}, "lowest_empty_state_shares": {"Si": 0.0, "O": 0.37, "Hf": 0.35, "P": 0.0, "Ta": 0.28}, "threshold_shift_V": 0.439, "largest_force_left_eV_per_angstrom": 0.065, "dopants": {"P": {"effective_coordination_number": 3.89, "oxygen_bond_angstrom": 1.531, "share_of_its_oxygens_on_Si": 0.12, "share_of_its_oxygens_on_Hf": 0.38}, "Ta": {"effective_coordination_number": 5.28, "oxygen_bond_angstrom": 1.951, "share_of_its_oxygens_on_Si": 0.24, "share_of_its_oxygens_on_Hf": 0.59}}, "Si_O_Si_bridges": 44, "oxygens_on_one_Si": 8, "O_O_bonds": 0}, "structure_from_the_learned_potentials": {"cell_angstrom": [10.5, 10.5, 30.0], "elements": "Si O O O O O O Si O Si O O Si O Si Si O O O O O O O Si O Si Si Si O Si O O Si O Si O O O Si Si O O O O O O Si Si O O O O O O Si Si O O O O O Si Si O O O O Si O Si O Si Hf O O Hf O O Hf Hf Hf O O Hf O O Hf O O O O O O Hf Hf O O Hf O O O O O O O O Hf O O Hf O O Hf Hf O O Hf O O O O O O Hf O Hf O O O Hf O O O Hf Hf Hf Hf O O O O O Hf Hf O O O P O O O O Ta O O O O Ta O P O O O Ta O Ta O O Ta O O Ta", "tags": "1110101010101110100110010101011000111110100101100001110011010011010000012111122211122211212122121112111211122212212212112221211112122121212122221111111111111111111111111111", "positions_angstrom": [[7.482, 4.073, 12.086], [2.903, 10.314, 11.284], [0.424, 5.352, 13.873], [4.388, 4.452, 6.187], [2.334, 7.687, 11.587], [7.135, 4.186, 6.12], [2.173, 2.446, 11.815], [8.097, 5.47, 6.495], [7.037, 2.552, 12.212], [2.338, 1.19, 5.931], [6.392, 1.344, 9.933], [5.652, 2.505, 7.564], [5.55, 7.366, 9.762], [6.99, 6.629, 9.944], [10.223, 4.071, 13.257], [0.326, 8.301, 8.556], [8.284, 9.22, 11.355], [5.387, 7.601, 8.164], [7.51, 8.94, 7.098], [3.368, 1.252, 17.431], [4.735, 7.08, 14.576], [2.685, 3.723, 7.899], [7.8, 0.941, 7.688], [1.403, 3.594, 10.952], [9.202, 10.196, 5.542], [6.126, 1.426, 11.546], [0.176, 9.542, 5.874], [3.054, 6.235, 11.43], [9.549, 5.746, 5.794], [3.236, 1.399, 11.192], [9.9, 7.516, 12.597], [5.148, 8.707, 5.902], [6.307, 1.23, 8.336], [0.181, 9.492, 7.488], [1.903, 9.102, 10.9], [6.411, 5.182, 12.655], [9.799, 7.972, 9.769], [4.363, 6.502, 10.487], [7.349, 5.222, 9.236], [5.132, 10.328, 6.159], [8.625, 4.251, 13.22], [1.743, 5.409, 5.959], [5.978, 4.854, 8.401], [2.22, 4.998, 10.765], [0.517, 6.892, 7.766], [3.408, 1.755, 9.609], [3.277, 6.332, 14.5], [0.481, 6.482, 6.192], [0.49, 7.967, 5.406], [2.345, 2.781, 5.474], [3.814, 0.568, 5.614], [5.738, 8.769, 10.546], [1.725, 8.77, 9.319], [0.028, 3.881, 11.696], [2.765, 4.144, 6.329], [6.256, 7.944, 6.834], [7.783, 4.296, 10.496], [1.942, 7.128, 15.026], [8.501, 5.274, 8.07], [4.61, 1.805, 11.873], [6.557, 0.323, 5.496], [7.849, 10.387, 6.427], [6.743, 9.096, 11.788], [0.452, 9.561, 11.469], [1.267, 0.123, 5.302], [1.032, 2.849, 9.555], [5.297, 0.058, 7.784], [2.272, 2.344, 8.644], [1.971, 1.234, 7.515], [5.749, 4.013, 7.01], [7.004, 6.656, 6.215], [9.712, 8.514, 11.33], [9.991, 2.225, 24.263], [7.215, 0.533, 21.08], [7.285, 3.937, 21.108], [1.772, 6.244, 17.11], [9.951, 10.487, 20.741], [3.593, 3.974, 24.69], [2.15, 7.473, 23.168], [4.741, 5.722, 24.256], [8.697, 5.951, 17.782], [3.374, 9.402, 19.849], [10.471, 8.751, 15.309], [9.989, 5.725, 24.272], [5.991, 5.723, 22.671], [6.033, 0.472, 24.637], [0.261, 1.803, 20.693], [2.178, 4.293, 21.128], [8.841, 7.476, 24.698], [6.873, 2.267, 18.632], [8.844, 0.481, 24.698], [1.88, 0.45, 21.058], [8.842, 3.973, 24.693], [4.74, 9.22, 24.262], [1.125, 9.035, 20.206], [0.74, 9.218, 22.686], [8.382, 10.399, 18.599], [0.402, 3.68, 18.4], [8.489, 5.866, 19.817], [0.784, 3.976, 24.636], [7.168, 7.66, 21.12], [6.452, 5.825, 18.252], [10.229, 3.815, 20.438], [3.268, 9.221, 22.874], [4.968, 4.252, 20.116], [0.15, 5.764, 18.662], [3.292, 5.403, 20.006], [8.52, 2.226, 22.874], [0.784, 0.475, 24.636], [7.406, 7.475, 23.165], [1.291, 10.319, 18.558], [3.593, 7.473, 24.689], [9.992, 9.224, 24.274], [6.52, 5.705, 20.399], [8.519, 9.227, 22.887], [3.265, 5.723, 22.873], [8.313, 9.377, 20.352], [0.747, 2.224, 22.681], [3.768, 6.621, 18.095], [6.378, 9.115, 19.298], [0.739, 5.728, 22.685], [3.272, 2.222, 22.88], [6.034, 3.98, 24.637], [6.139, 2.363, 20.488], [3.593, 0.471, 24.693], [5.088, 8.795, 20.721], [8.904, 3.897, 17.694], [4.48, 1.297, 20.232], [4.712, 6.903, 20.59], [7.407, 0.476, 23.17], [1.823, 7.137, 20.821], [8.518, 5.726, 22.884], [6.033, 7.469, 24.632], [10.378, 5.894, 20.692], [7.404, 3.976, 23.165], [1.275, 9.573, 16.607], [4.74, 2.223, 24.269], [8.314, 7.953, 17.616], [5.994, 2.229, 22.686], [8.3, 6.836, 14.664], [0.783, 7.475, 24.646], [5.994, 9.219, 22.68], [2.155, 3.973, 23.164], [2.156, 0.472, 23.166], [0.251, 2.728, 14.058], [5.2, 10.23, 17.407], [3.169, 9.658, 16.11], [0.206, 2.243, 15.533], [9.921, 1.837, 18.723], [6.386, 0.054, 12.314], [1.777, 2.316, 19.402], [9.892, 7.967, 20.393], [8.356, 1.732, 17.641], [6.314, 5.316, 15.613], [9.221, 2.122, 15.874], [10.271, 6.168, 16.305], [6.575, 7.986, 12.928], [10.196, 7.078, 14.505], [0.896, 3.277, 16.432], [4.194, 0.33, 16.396], [1.378, 7.991, 17.904], [4.689, 1.018, 15.213], [7.563, 0.366, 16.426], [7.02, 9.374, 17.432], [5.984, 7.952, 16.539], [6.543, 6.442, 14.044], [2.26, 4.684, 18.376], [0.883, 0.899, 15.697], [5.189, 6.316, 16.86], [3.478, 5.427, 15.873], [3.26, 5.754, 12.985], [2.964, 0.824, 19.252]]}, "structure_after_r2SCAN": {"cell_angstrom": [10.5, 10.5, 30.0], "elements": "Si O O O O O O Si O Si O O Si O Si Si O O O O O O O Si O Si Si Si O Si O O Si O Si O O O Si Si O O O O O O Si Si O O O O O O Si Si O O O O O Si Si O O O O Si O Si O Si Hf O O Hf O O Hf Hf Hf O O Hf O O Hf O O O O O O Hf Hf O O Hf O O O O O O O O Hf O O Hf O O Hf Hf O O Hf O O O O O O Hf O Hf O O O Hf O O O Hf Hf Hf Hf O O O O O Hf Hf O O O P O O O O Ta O O O O Ta O P O O O Ta O Ta O O Ta O O Ta", "tags": "1110101010101110100110010101011000111110100101100001110011010011010000012111122211122211212122121112111211122212212212112221211112122121212122221111111111111111111111111111", "positions_angstrom": [[7.399, 4.077, 12.038], [2.821, 10.369, 11.314], [0.352, 5.391, 13.819], [4.388, 4.452, 6.187], [2.323, 7.711, 11.573], [7.135, 4.186, 6.12], [2.132, 2.537, 11.784], [8.097, 5.47, 6.495], [7.004, 2.55, 12.215], [2.338, 1.19, 5.931], [6.367, 1.339, 9.938], [5.652, 2.505, 7.564], [5.541, 7.374, 9.753], [6.983, 6.636, 9.945], [10.151, 4.146, 13.138], [0.326, 8.301, 8.556], [8.228, 9.294, 11.304], [5.387, 7.601, 8.164], [7.51, 8.94, 7.098], [3.137, 1.296, 17.227], [4.592, 7.111, 14.448], [2.685, 3.723, 7.899], [7.8, 0.941, 7.688], [1.362, 3.648, 10.873], [9.202, 10.196, 5.542], [6.074, 1.439, 11.547], [0.176, 9.542, 5.874], [3.008, 6.249, 11.347], [9.549, 5.746, 5.794], [3.185, 1.447, 11.208], [9.752, 7.482, 12.49], [5.148, 8.707, 5.902], [6.307, 1.23, 8.336], [0.181, 9.492, 7.488], [1.862, 9.129, 10.914], [6.288, 5.165, 12.563], [9.748, 8.001, 9.724], [4.346, 6.514, 10.457], [7.342, 5.232, 9.225], [5.132, 10.328, 6.159], [8.556, 4.337, 13.134], [1.743, 5.409, 5.959], [5.978, 4.854, 8.401], [2.179, 5.043, 10.63], [0.517, 6.892, 7.766], [3.392, 1.764, 9.622], [3.132, 6.357, 14.367], [0.481, 6.482, 6.192], [0.49, 7.967, 5.406], [2.345, 2.781, 5.474], [3.814, 0.568, 5.614], [5.702, 8.796, 10.504], [1.703, 8.781, 9.334], [-0.018, 3.992, 11.584], [2.765, 4.144, 6.329], [6.256, 7.944, 6.834], [7.739, 4.272, 10.462], [1.811, 7.201, 14.868], [8.501, 5.274, 8.07], [4.567, 1.847, 11.874], [6.557, 0.323, 5.496], [7.849, 10.387, 6.427], [6.693, 9.134, 11.748], [0.395, 9.548, 11.471], [1.267, 0.123, 5.302], [1.0, 2.838, 9.514], [5.297, 0.058, 7.784], [2.272, 2.344, 8.644], [1.971, 1.234, 7.515], [5.749, 4.013, 7.01], [7.004, 6.656, 6.215], [9.633, 8.542, 11.272], [9.748, 2.337, 24.067], [6.967, 0.635, 20.884], [7.055, 4.042, 20.916], [1.628, 6.35, 16.954], [9.704, 10.607, 20.554], [3.35, 4.086, 24.494], [1.908, 7.584, 22.972], [4.499, 5.834, 24.06], [8.522, 6.087, 17.639], [3.152, 9.525, 19.636], [10.3, 8.8, 15.153], [9.746, 5.836, 24.076], [5.748, 5.835, 22.475], [5.79, 0.584, 24.441], [0.023, 1.912, 20.492], [1.928, 4.426, 20.93], [8.598, 7.587, 24.502], [6.635, 2.405, 18.426], [8.602, 0.593, 24.502], [1.648, 0.564, 20.863], [8.599, 4.085, 24.497], [4.497, 9.332, 24.066], [0.903, 9.138, 20.015], [0.498, 9.33, 22.49], [8.105, 10.572, 18.431], [0.203, 3.802, 18.22], [8.282, 5.978, 19.666], [0.541, 4.088, 24.44], [6.939, 7.789, 20.914], [6.269, 5.941, 18.103], [9.989, 3.912, 20.249], [3.026, 9.333, 22.678], [4.742, 4.37, 19.939], [-0.03, 5.879, 18.523], [3.086, 5.522, 19.836], [8.277, 2.338, 22.678], [0.542, 0.586, 24.44], [7.163, 7.586, 22.969], [1.048, 10.433, 18.374], [3.35, 7.584, 24.493], [9.749, 9.336, 24.078], [6.307, 5.821, 20.214], [8.276, 9.338, 22.691], [3.022, 5.835, 22.677], [8.095, 9.48, 20.131], [0.505, 2.335, 22.485], [3.589, 6.75, 17.922], [6.114, 9.252, 19.073], [0.496, 5.839, 22.489], [3.029, 2.333, 22.684], [5.791, 4.091, 24.441], [5.915, 2.468, 20.285], [3.351, 0.582, 24.497], [4.86, 8.927, 20.517], [8.694, 4.039, 17.525], [4.256, 1.414, 20.015], [4.497, 7.034, 20.406], [7.164, 0.588, 22.974], [1.618, 7.27, 20.671], [8.275, 5.838, 22.688], [5.79, 7.581, 24.436], [10.157, 5.989, 20.519], [7.161, 4.088, 22.969], [1.093, 9.665, 16.429], [4.497, 2.335, 24.073], [8.136, 8.097, 17.51], [5.751, 2.341, 22.49], [8.159, 6.826, 14.61], [0.54, 7.587, 24.45], [5.751, 9.331, 22.484], [1.912, 4.084, 22.968], [1.913, 0.584, 22.97], [0.129, 2.766, 13.894], [5.017, 10.325, 17.049], [2.954, 9.779, 15.803], [-0.003, 2.334, 15.379], [9.701, 1.955, 18.512], [6.305, 0.064, 12.323], [1.546, 2.427, 19.208], [9.68, 8.081, 20.188], [8.131, 1.884, 17.443], [6.124, 5.328, 15.502], [9.0, 2.309, 15.674], [10.129, 6.244, 16.195], [6.521, 7.987, 12.852], [10.052, 7.108, 14.396], [0.71, 3.35, 16.275], [3.957, 0.456, 16.119], [1.216, 8.098, 17.737], [4.388, 1.245, 14.975], [7.412, 0.48, 16.216], [6.816, 9.504, 17.227], [5.862, 8.009, 16.341], [6.417, 6.436, 13.942], [2.072, 4.79, 18.208], [0.6, 0.962, 15.572], [5.014, 6.402, 16.697], [3.31, 5.472, 15.746], [3.16, 5.709, 12.886], [2.726, 0.933, 19.053]]}, "run_times": ["melt and quench of 2 cells with the learned potential PET-MAD, 64 runs (172 atoms): 3,131 to 8,071 s each on 4 vCPUs (AMD EPYC).", "r²SCAN relaxation, 128 runs (172 atoms): 114 to 1,486 s each on 16 vCPUs (AMD EPYC, Intel Xeon).", "HSE06 single point, 4 runs (172 atoms): 612 to 1,026 s each on 16 vCPUs (AMD EPYC, Intel Xeon)."]}